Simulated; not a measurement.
{"formula": "K2TeI6", "space_group": "P2_1/c", "property": "dielectric response", "method": {"name": "r²SCAN perturbation theory for the field, and r²SCAN+rVV10 finite displacements for the vibrations, at 0 K", "program": "dft", "known_error": "In our tests against measurements, in r²SCAN, electronic permittivities of main-group and closed-shell compounds were typically 4% too high (65 crystals), and static ones under 20 were 4% off (85, mostly measured at room temperature)."}, "notes": ["The indices and the reflectance, at normal incidence, hold well below the gap and above the vibrations, and the polarisability is by Clausius and Mossotti's relation. A single permittivity is a mean over directions, and the single index and the reflectance follow from the mean electronic permittivity. The principal indices are listed lowest first, and the birefringence is their spread.", "Tensors have x along a and y in the plane of a and b, and a Born tensor is that of the atom at its site's listed position, with a row for each direction of the field. An element's sites are numbered in the structure's order.", "The listed frequencies are harmonic, at Γ and transverse, with each degenerate set given once. Stability away from Γ wasn't calculated.", "The values leave out spin–orbit coupling.", "The remaining notes are on the crystal's structure and ground state.", "The gap of a halide in r²SCAN+rVV10 is typically 25 to 35% too narrow, by our tests.", "With spin–orbit coupling a gap in r²SCAN+rVV10 is usually too narrow, so it needn't be nearer the real one than the gap without."], "caution": "The crystal's structure or ground state is in some doubt; see the notes after the results.", "structure": {"cell": {"a": 7.889, "b": 8.269, "c": 13.759, "beta": 124.45}, "sites": [["K", "4e", 0.2818, 0.0854, 0.7532], ["Te", "2a", 0, 0, 0], ["I", "4e", 0.1636, 0.0047, 0.2533], ["I", "4e", 0.2307, 0.6976, 0.0382], ["I", "4e", 0.3529, 0.1968, 0.0466]], "relaxed_in": "r²SCAN+rVV10", "starting_structure": "a calculated one from the Materials Project"}, "values": {"static_permittivity": 8.55, "electronic_permittivity": 5.18, "ionic_permittivity": 3.37, "refractive_index": 2.28, "principal_refractive_indices": [2.261, 2.282, 2.287], "birefringence": 0.026, "reflectance_below_the_gap": 0.152, "electronic_polarisability_Å3_per_formula_unit": 51.4, "static_permittivity_tensor": [[8.68, 0, -0.06], [0, 8.22, 0], [-0.06, 0, 8.75]], "electronic_permittivity_tensor": [[5.12, 0, -0.04], [0, 5.21, 0], [-0.04, 0, 5.21]], "born_charges_e": [{"site": "K", "mean": 1.24, "tensor": [[1.24, -0.08, 0.13], [-0.14, 1.21, -0.11], [-0.04, -0.2, 1.28]]}, {"site": "Te", "mean": 4.67, "tensor": [[4.6, -0.33, 0.4], [0.35, 4.74, -0.3], [-0.31, 0.23, 4.66]]}, {"site": "I1", "mean": -1.17, "tensor": [[-0.71, 0.1, 0.19], [-0.03, -0.42, 0.06], [0.4, -0.15, -2.37]]}, {"site": "I2", "mean": -1.25, "tensor": [[-1.15, 1.03, -0.21], [0.73, -1.94, 0.33], [0.01, 0.06, -0.65]]}, {"site": "I3", "mean": -1.16, "tensor": [[-1.67, -0.69, -0.3], [-0.89, -1.22, -0.17], [-0.22, -0.04, -0.58]]}], "infrared_active_frequencies_cm-1": [24, 30, 40, 44, 45, 49, 49, 54, 55, 60, 63, 65, 66, 67, 70, 87, 87, 90, 91, 109, 109, 148, 150, 152, 154, 157, 157], "permittivity_that_each_adds": [0.02, 0.11, 0.0, 0.04, 0.04, 0.01, 0.04, 0.04, 0.15, 0.0, 0.01, 0.14, 0.06, 0.07, 0.03, 0.23, 0.0, 0.35, 0.0, 0.28, 0.27, 0.41, 0.45, 0.23, 0.05, 0.04, 0.31], "other_optical_frequencies_cm-1": [32, 33, 35, 38, 42, 42, 54, 56, 57, 58, 60, 68, 89, 90, 93, 97, 107, 107, 108, 110, 112, 115, 117, 120], "highest_polar_longitudinal_frequency_cm-1": 177}, "ground_state": {"method": "r²SCAN+rVV10", "program": "dft", "energy_above_hull_meV_per_atom": 0, "magnetic_order": "none"}, "notes_on_the_results": {"notes": ["Of the 3.37 that the ions add to the mean permittivity, 0.45 comes from the vibration at 150 cm⁻¹ (kinetic energy 72% Te and 27% I), 0.41 from that at 148 cm⁻¹ (73% Te and 26% I) and 0.35 from that at 90 cm⁻¹ (71% K and 29% I). The lowest vibration that adds 0.1 or more is at 30 cm⁻¹ (77% I and 17% Te), and adds 0.11. The polar vibrations' mean frequency, weighted by what each adds and taken over inverse squares, is 82 cm⁻¹. That leaves out those under 30 cm⁻¹, which together add only 0.02.", "The lowest optical vibration's kinetic energy is 78% I and 14% Te, and the highest one's 68% Te and 24% I.", "The structure's symmetry forbids piezoelectricity.", "The remaining notes are on the crystal's structure and ground state.", "Only estimates put some other structures of this formula higher, so one may still be lower. They rest partly on a stored DFT result in the DFT code's r²SCAN, shifted by a fit to the scale of the DFT code's r²SCAN+rVV10, and partly on a structure that a learned potential relaxed, and DFT didn't.", "The ground state's band edges weren't searched for again with spin–orbit coupling, so its gap with that may be too wide."]}, "run_times": {"this_property": ["r²SCAN+rVV10 finite-difference Γ-point phonons with their ground state (18 atoms, 24 k-points): 7.3 min on 16 vCPUs (Intel Xeon).", "r²SCAN DFPT permittivity and Born charges with their ground state (18 atoms, 24 k-points, further k-points of its own for the field's response): 3.3 min on 16 vCPUs (Intel Xeon).", "Together these used 2.8 vCPU-hours."]}}